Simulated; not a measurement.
{"what": "The passage of one V atom through monolayer h-BN with a four-atom hole (one B and its three neighbours).", "series": ["Metals through monolayer h-BN with a four-atom hole (one B and its three neighbours) (the metal changes)", "V through openings in monolayer h-BN (the opening changes)"], "method": "Plane-wave PAW DFT in our DFT code, with a smooth cutoff about 510 eV, Gaussian smearing of 0.01 eV, a dipole correction and a search for lower electronic states at each minimum and top. Structures, and every value that names no other method, are from r²SCAN+rVV10 on Γ alone, at its own lattice constant. The values of HSE06+rVV10, rev-vdW-DF2, RPBE are single points at those structures, and not their own minima or saddles. HSE06's rVV10 has our DFT code's own fitted damping. RPBE has no dispersion. The periodic cell is neutral, with one guest, and the sheet free-standing, with no substrate, metal film or field. Energies are static, with no zero-point or thermal terms, and with collinear spin and no spin–orbit coupling.", "search": "The learned potential PET-MAD-S 1.6 proposed the structures: it dropped the atom on up to ten spots of each face (or of one, where they're alike) and put it at 16 random places in the sheet, all within 3.1 Å of the defect's middle. The minima and tops given here were then relaxed in r²SCAN+rVV10, with every atom free and the cell fixed, the tops by a climbing elastic band. The atom was also dropped into the widest channel in r²SCAN+rVV10 itself. The path is the lowest over all those hops, which may be joined through copies by symmetry. Hops that looked far lower than the highest weren't climbed. No path was tried on which the atom stays behind in place of one of the sheet's, so a lower route may exist.", "lab_check": "The barriers are unchecked, as we found no measured one for a metal's passage through a known opening. Against related measurements, mostly on supported sheets or bulk crystals, r²SCAN+rVV10 missed two of our marks. Taking a top under the free atom's energy plus 0.3 eV as passable, it gave 4 of 5 reported outcomes (3 of them inferred with DFT's help), but not the only one that was blocked, Au at bilayer silica. For K on graphene it gave a binding 46% (0.46 eV) stronger, and a height just over 7% lower, than those on graphite, against marks of 25% and 7%. It met our marks on 6 bond lengths in graphene's holes (1.2% off on average; 4 are EXAFS fits of N-doped carbon powders) and on adatoms' sites and magnetism (5 of 6 right, but not Co's site).", "known_errors": "The search can miss a lower path or minimum. A second one, with other random starts and twice the effort, moved 5 of 58 random cases' barriers by over 0.1 eV: one down by 0.4 eV (53%), and four up by 8 to 14%. Another learned potential led DFT to a barrier over 0.1 eV lower in 2 of 27 (by 4 to 5%), and to such a deeper minimum in 1 of 28 (by 7% of its binding). Cells about twice as large moved 10 barriers by 0.05 eV on average (1.5% of their mean, but 45% of the smallest), and their binding energies by up to 7%, though the cases that depend most on the k-mesh weren't among them. In 4 cases VASP, on the same structures, differed by up to 0.02 eV in the barrier (at most 8%) and up to 0.13 eV in the binding energy (29% of that one).", "definitions": "A minimum counts if the guest has pulled none of the sheet's atoms from its place and lies within 3.9 Å of the defect's axis, or else only where no other was found. A landing is the lowest such one that an atom dropped from that side relaxed into, which can lie within the sheet, or at which the proposed paths stopped at over 0.5 Å from the middle on that side, if the way from there has the same top. A barrier is the path's top over that landing, so it leaves out the energy to get away again afterwards. The binding energy is the free atom's and the empty sheet's, less that of the deepest minimum that counts, which needn't lie on the path. A height is over the sheet's middle plane, as that lies about the atom. The solid metal is bcc V.", "empty_sheet": {"cell": "B35N33", "unstrained_lattice_constant_A": 2.499, "faces_are_alike": true, "widest_straight_channel_radius_to_the_nuclei_A": 2.35, "buckling_A": 0.0, "cell_moment_muB": {"r²SCAN+rVV10": 0.0, "HSE06+rVV10": 0.0, "rev-vdW-DF2": 0.0, "RPBE": 0.0}, "highest_filled_and_lowest_empty_level_from_the_upper_vacuum_eV": {"r²SCAN+rVV10": [-6.24, -2.05], "HSE06+rVV10": [-6.78, -1.82]}, "about": "This is the lowest form that was found from starts near the plain cut. One whose atoms have hopped to other sites could be lower.", "largest_move_as_the_opening_relaxed_A": 0.27}, "free_atom_moment_muB": {"r²SCAN+rVV10": 5.0, "HSE06+rVV10": 5.0, "rev-vdW-DF2": 5.0, "RPBE": 5.0}, "outcome": "From above the atom relaxes as far as it does from below, so no barrier was found on the way in. What holds it back is the depth of its minimum. In r²SCAN+rVV10 the opening holds the atom 2.0 eV more tightly than the perfect sheet does, so getting away costs more than passing.", "energies": {"barrier_from_above_eV": {"r²SCAN+rVV10": 0.0}, "binding_energy_eV": {"r²SCAN+rVV10": 2.69, "HSE06+rVV10": 2.34, "rev-vdW-DF2": 2.79, "RPBE": 2.12}, "deepest_minimum_over_the_solid_metal_eV": {"r²SCAN+rVV10": 2.22}, "deepest_minimum_over_an_adatom_on_the_perfect_sheet_eV": {"r²SCAN+rVV10": -2.02, "HSE06+rVV10": -1.79, "rev-vdW-DF2": -2.02, "RPBE": -1.84}}, "agreement": {"binding_energy": "The 4 functionals span 0.67 eV (25% of r²SCAN+rVV10's value), and agree on the sign."}, "landing_from_above": {"height_A": 0.0, "nearest_neighbours_A": {"B": [2.4, 2.4, 2.4, 2.4, 2.4, 2.4]}, "guest_hirshfeld_moment_muB": 3.46, "guest_bader_charge_e": 0.83, "largest_move_of_a_sheet_atom_A": 0.16, "cell_moment_muB": {"r²SCAN+rVV10": 5.0, "HSE06+rVV10": 5.0, "rev-vdW-DF2": 5.0, "RPBE": 5.0}, "highest_filled_and_lowest_empty_level_from_the_upper_vacuum_eV": {"r²SCAN+rVV10": [-3.5, -2.52], "HSE06+rVV10": [-3.98, -2.32]}}, "structures": {"about": "Cartesian positions in Å, from r²SCAN+rVV10, of the guest and of 24 of the sheet's atoms about its way.", "cell": [[14.996, 0.0, 0.0], [-7.498, 12.987, 0.0], [0.0, 0.0, 14.0]], "empty": ["B -1.00 2.13 0.00", "N -1.22 3.57 0.00", "B 2.49 -4.29 0.00", "B 1.34 -1.93 0.00", "N 2.48 -2.84 0.00", "B 2.34 -0.19 0.00", "N 3.70 -0.73 0.00", "B 1.00 2.13 0.00", "N 2.26 1.31 0.00", "B 0.00 4.34 0.00", "N 1.22 3.57 0.00", "B 3.76 -2.17 0.00", "B 4.96 -0.01 0.00", "B 3.61 2.09 0.00", "N -3.70 -0.73 0.00", "B -2.49 -4.29 0.00", "B -3.76 -2.17 0.00", "N -2.48 -2.84 0.00", "B -2.34 -0.19 0.00", "B -3.61 2.09 0.00", "N -2.26 1.31 0.00", "B 0.00 -4.17 0.00", "B -1.34 -1.93 0.00", "N 0.00 -2.61 0.00"], "landing_from_above": ["V 0.00 0.00 0.00", "B -1.12 2.12 0.00", "N -1.23 3.57 0.00", "B 2.49 -4.30 0.00", "B 1.28 -2.03 0.00", "N 2.48 -2.85 0.00", "B 2.40 -0.09 0.00", "N 3.71 -0.72 0.00", "B 1.12 2.12 0.00", "N 2.40 1.39 0.00", "B 0.00 4.33 0.00", "N 1.23 3.57 0.00", "B 3.75 -2.16 0.00", "B 4.97 0.00 0.00", "B 3.69 2.13 0.00", "N -3.71 -0.72 0.00", "B -2.49 -4.30 0.00", "B -3.75 -2.16 0.00", "N -2.48 -2.85 0.00", "B -2.40 -0.09 0.00", "B -3.69 2.13 0.00", "N -2.40 1.39 0.00", "B 0.00 -4.27 0.00", "B -1.28 -2.03 0.00", "N 0.00 -2.77 0.00"]}, "run_times": ["relaxation with r²SCAN+rVV10 in our DFT code (2 atoms): 4 s on 8 vCPUs (AMD EPYC).", "starting structures, relaxed by the learned potential PET-MAD-S 1.6 (68 atoms): 52 s on 4 vCPUs (AMD EPYC).", "r²SCAN+rVV10 relaxations in our DFT code, with searches for lower electronic states, 21 runs (68 to 69 atoms): 28 to 412 s each on 16 vCPUs (AMD EPYC, Intel Xeon).", "a search for resting places and paths, by the learned potential PET-MAD-S 1.6 (69 atoms): 139 s on 8 vCPUs (AMD EPYC).", "single points in our DFT code, with searches for lower electronic states, by r²SCAN+rVV10, rev-vdW-DF2, RPBE, 3 runs (1 to 69 atoms): 40 to 206 s each on 16 vCPUs (AMD EPYC, Intel Xeon).", "HSE06+rVV10 single point in our DFT code, started from r²SCAN+rVV10's, with searches for lower electronic states (69 atoms): 287 s on 16 vCPUs (Intel Xeon).", "HSE06+rVV10 single point in our DFT code, started from r²SCAN+rVV10's, with searches for lower electronic states, 2 runs (1 to 68 atoms): 24 to 37 s each on one H200.", "r²SCAN+rVV10 relaxation of the solid metal in our DFT code (1 atoms): 11 s on 8 vCPUs (AMD EPYC)."]}